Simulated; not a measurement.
{"formula": "SrCuGa6", "space_group": "P4/mmm", "property": "relaxed structure and formation energy", "method": {"name": "r²SCAN", "program": "dft", "known_error": "On alloys and other crystals with few anions or none in our tests, it missed measured formation enthalpies by 0.05 eV per atom and volumes by 1.5% on average. Its competing phases and elements may have used any of our builds. Put on one zero, their energies agreed within 0.13 meV per atom in nine of ten, but about one magnetic run in fifty ended in another state."}, "notes": ["A learned potential took the relaxation's first steps, and DFT finished it. No distortion of lower symmetry was looked for, except any that an order of spins or orbitals brings, so the crystal may be unstable against one.", "The hull is built from a list of measured and predicted phases of these elements, in the same method. Most of those were relaxed by a learned potential and then loosely by DFT, which in a few left the potential's cell as it was.", "In our tests the cohesive energies of 22 transition metals missed by 0.4 eV per atom on average, and a compound carries its elements' errors in proportion.", "The states at the Fermi level are averaged over about 0.1 eV.", "A label such as Ga1 counts that element's sites, in the structure's order.", "The formation energy is relative to fcc Sr (ferromagnetic in r²SCAN, unlike the real metal; the moments lower that metal by about 8 meV per Sr atom), fcc Cu and α-Ga.", "Our list of phases has no other structure of this formula, so none was compared."], "values": {"formation_energy_eV_per_atom": -0.342, "energy_above_hull_meV_per_atom": 0, "cohesive_energy_eV_per_atom": 3.18, "band_gap_eV": 0.0, "states_at_fermi_level_per_eV_per_atom": 0.23, "unenhanced_sommerfeld_coefficient_mJ_per_K2_per_mol_of_atoms": 0.55, "density_g_per_cm3": 6.26, "volume_Å3_per_atom": 18.9, "magnetic_order": "none", "dimensions_of_bonding": 3, "is_polar": false, "nearest_neighbours_Å": {"Ga–Ga": 2.48, "Cu–Ga": 2.55, "Sr–Ga": 3.34}, "neighbours": {"Sr": "16 Ga (8 at 3.34 and 8 at 3.42 Å)", "Cu": "8 Ga at 2.55 Å [cube]", "Ga1": "5 Ga (1 at 2.48 and 4 at 2.59 Å) and 4 Sr at 3.34 Å", "Ga2": "2 Cu at 2.55 Å, 7 Ga (2 at 2.59, 1 at 2.60 and 4 at 3.11 Å) and 2 Sr at 3.42 Å"}, "shortest_distances_of_other_pairs_Å": {"Sr–Cu": 3.92}, "lowest_mixture_of_other_formulas": [{"formula": "SrGa4", "space_group": "I4/mmm", "share_of_atoms": 0.625, "formation_energy_eV_per_atom": -0.479, "structure_is_from": "the Materials Project"}, {"formula": "CuGa2", "space_group": "Fm-3m", "share_of_atoms": 0.375, "formation_energy_eV_per_atom": -0.099, "structure_is_by_analogy": true}], "energy_above_that_mixture_meV_per_atom": -5}, "structure": {"cell": {"a": 4.392, "c": 7.838}, "sites": [["Sr", "1a", 0, 0, 0], ["Cu", "1b", 0, 0, 0.5], ["Ga", "2h", 0.5, 0.5, 0.1582], ["Ga", "4i", 0, 0.5, 0.3344]], "relaxed_in": "r²SCAN", "before_relaxation": {"source": "a calculated one from the Alexandria database", "space_group": "P4/mmm", "cell": {"a": 4.455, "c": 7.958}, "sites": [["Sr", "1a", 0, 0, 0], ["Cu", "1b", 0, 0, 0.5], ["Ga", "2h", 0.5, 0.5, 0.1573], ["Ga", "4i", 0, 0.5, 0.3342]]}}, "notes_on_the_results": {"notes": ["The CuGa₂ in the mixture lies 21 meV per atom below a measured form, which is in space group P4/mmm (COD 1524302).", "The relaxed crystal is itself among the listed phases, one from Alexandria.", "No moments survive from a start with parallel spins."]}, "run_times": {"relaxation_and_ground_state": ["The learned potential PET-MAD, first guess at the structure, which DFT may not use (8 atoms): 10 s on 4 vCPUs (Intel Xeon).", "r²SCAN single point, 4 runs (8 atoms): from 6 s (192 k-points, light settings) to 14 s (576 k-points) on 4 vCPUs (AMD EPYC), summing to 37 s.", "r²SCAN relaxation (8 atoms, 294 k-points, 5 steps): 19 s on 4 vCPUs (AMD EPYC).", "r²SCAN relaxation (8 atoms, 576 k-points, 4 steps): 10 s on 16 vCPUs (AMD EPYC).", "r²SCAN single point with band energies (8 atoms, 294 k-points, bands at 160 k-points): 16 s on 4 vCPUs (AMD EPYC).", "Together these used 8.1 vCPU-minutes."]}}